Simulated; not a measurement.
{"material": "amorphous Y₇₉Al₁₆La₅ oxide", "family": "amorphous high-κ oxides", "design": {"base": "Y", "second": "Al", "second_percent": 16, "third": "La", "third_percent": 5, "fourth": null, "fourth_percent": 0, "nitrogen": 0}, "nominal_atomic_percent": {"Al": 6.4, "La": 2.0, "O": 60.0, "Y": 31.6}, "method": "One cell of this glass, which learned potentials quenched from the melt and DFT then relaxed. One cell's values scatter about the glass's. Springs kept the hot anions from pairing. So fast a quench leaves more disorder than a real glass has, and the composition may really crystallise or unmix. VASP then calculated the cells in r²SCAN+rVV10 at one k-point, without spin. A learned potential proposes how the ions follow a strain or a field, and directions in which it slides are pinned. That can leave one cell's modulus a fifth too high. The moduli are Voigt's averages, an upper bound. Neighbours are counted within 1.32 times the cation's usual distance to its three nearest anions, and their means are over the cations. The mean bond length averages each kind of bond's median. The formation energy is from the elements' crystals and molecules, with no correction. The electrons' responses are plain r²SCAN's. The spectrum is of independent electrons on a finer mesh, with the empty bands raised by HSE06's shift. Tauc's line is fitted where α is 30,000 to 200,000 per cm, and no gap is given where it ends well below the cells' lowest transitions. The index is at 633 nm, from ε∞ in a finite field, with that spectrum's dispersion.", "check_against_measurements": {"summary": "Against measurements on dense films and bulk glasses of oxides and oxynitrides, this method's mean error, and its root-mean-square error in a change, were: density 1% low and 5% (45 cases); Young's modulus 18% low and 21% (29 cases); index 1% high and 3% (34 cases); dielectric constant κ 3% low and 37% (76 cases); Tauc gap 13% low and 23% (31 cases, and 1 with no value). Over amorphous materials of all sorts, they were 1% high and 2% for 50 bond lengths, and 1% high and 13% for 53 coordination numbers. No formation energy or thermal conductivity was compared.", "properties": {"density": {"bar": "met", "least_change_taken_as_resolved": "12%"}, "Young's modulus": {"bar": "missed, with an error in a change of 21% (23% among films), against a bar of 11% and 64% for predicting no change", "least_change_taken_as_resolved": "26%"}, "refractive index": {"bar": "missed, with an error in a change of 4.1% among films, against a bar of 3.5% and 19% for predicting no change", "least_change_taken_as_resolved": "7%"}, "dielectric constant κ": {"bar": "missed, with an error in a change of 37% (45% among films), against a bar of 15% and 90% for predicting no change", "least_change_taken_as_resolved": "57%"}, "Tauc gap": {"bar": "missed, with an error in a change of 23%, against a bar of 9% and 39% for predicting no change", "least_change_taken_as_resolved": "26%"}, "mean bond length": {"bar": "missed, with an error in a change of 2.7% among films, against a bar of 2% and 22% for predicting no change", "least_change_taken_as_resolved": "4%"}, "mean coordination number": {"bar": "missed, with an error in a change of 13% (15% among films), against a bar of 10% and 69% for predicting no change", "least_change_taken_as_resolved": "17%"}}}, "atoms_in_the_cell": {"Al": 6, "La": 2, "O": 60, "Y": 32}, "density_g_per_cm3": 4.949, "youngs_modulus_gpa": 119.561, "mean_coordination": 5.8, "mean_bond_length_angstrom": 2.234, "formation_energy_ev_per_atom": -3.727, "bulk_modulus_gpa": 98.47, "shear_modulus_gpa": 46.069, "failures": [], "structure_from_the_learned_potential": {"cubic_cell_side_angstrom": 11.251, "positions_angstrom": {"Al": [[10.105, 9.584, 2.616], [7.338, 7.96, 8.593], [11.097, 7.6, 0.383], [5.155, 1.37, 4.193], [10.238, 8.382, 8.833], [10.781, 5.32, 9.507]], "La": [[11.032, 0.802, 6.768], [5.035, 9.616, 10.22]], "O": [[11.106, 5.257, 5.339], [2.251, 6.518, 7.073], [9.895, 8.484, 10.539], [5.63, 1.275, 0.304], [8.598, 10.278, 1.979], [1.649, 10.774, 6.104], [4.53, 2.296, 2.831], [0.109, 9.388, 7.957], [9.753, 0.643, 10.957], [7.564, 10.866, 6.04], [3.018, 9.278, 8.316], [6.545, 8.093, 4.703], [8.966, 4.729, 9.605], [3.637, 0.749, 4.854], [3.431, 10.19, 2.525], [6.209, 0.166, 3.455], [0.757, 0.991, 8.873], [8.292, 4.257, 5.62], [6.949, 7.325, 10.166], [9.285, 1.685, 5.385], [0.687, 2.558, 5.386], [5.608, 4.512, 11.017], [6.049, 8.981, 7.975], [7.653, 6.438, 1.589], [9.614, 1.624, 2.695], [7.921, 3.936, 2.872], [8.72, 8.924, 8.039], [1.132, 8.343, 4.37], [10.594, 5.943, 11.198], [6.317, 3.358, 8.194], [0.017, 3.063, 0.022], [5.762, 2.399, 5.471], [3.901, 9.04, 5.548], [5.423, 5.147, 2.601], [1.12, 6.959, 1.655], [4.044, 7.486, 2.533], [9.745, 9.835, 4.341], [4.796, 5.969, 8.227], [10.597, 6.711, 8.375], [3.018, 10.469, 11.093], [3.059, 4.23, 5.347], [5.237, 0.421, 8.48], [7.326, 10.243, 10.358], [3.245, 3.163, 8.11], [3.944, 7.584, 10.899], [1.746, 1.244, 2.498], [8.772, 1.359, 8.142], [0.37, 10.253, 2.091], [7.473, 6.649, 7.432], [8.013, 2.811, 0.217], [1.471, 5.175, 9.932], [3.105, 2.319, 10.951], [5.348, 5.7, 5.297], [1.212, 8.251, 10.609], [5.992, 8.873, 1.235], [11.07, 3.903, 8.285], [9.104, 6.904, 4.852], [10.032, 7.979, 1.909], [10.647, 4.764, 2.496], [2.394, 4.37, 2.658]], "Y": [[3.697, 5.706, 3.731], [8.317, 8.783, 5.69], [1.62, 2.885, 9.547], [6.764, 5.193, 9.296], [1.345, 4.461, 6.634], [1.446, 10.204, 9.56], [8.359, 0.302, 3.985], [9.575, 2.493, 9.813], [6.101, 3.317, 1.583], [1.629, 8.518, 6.48], [4.912, 2.318, 9.668], [5.474, 6.61, 0.935], [1.82, 10.525, 3.861], [7.188, 5.736, 3.969], [1.106, 4.814, 1.023], [2.438, 2.628, 3.999], [2.835, 6.727, 9.208], [9.902, 3.388, 4.142], [8.976, 4.734, 1.017], [7.611, 2.426, 6.563], [2.598, 8.547, 1.196], [7.797, 0.557, 0.575], [5.262, 9.274, 3.308], [9.414, 5.699, 6.718], [11.112, 1.14, 1.313], [7.398, 10.911, 8.232], [5.166, 7.483, 6.531], [8.1, 8.455, 0.619], [3.607, 0.872, 1.265], [4.724, 4.11, 6.742], [3.837, 10.868, 6.771], [11.046, 6.745, 3.621]]}}, "structure_relaxed_by_dft": {"cubic_cell_side_angstrom": 11.251, "positions_angstrom": {"Al": [[10.119, 9.575, 2.622], [7.331, 7.958, 8.587], [11.095, 7.597, 0.383], [5.157, 1.375, 4.186], [10.23, 8.385, 8.822], [10.777, 5.326, 9.5]], "La": [[11.027, 0.796, 6.776], [5.029, 9.621, 10.22]], "O": [[11.108, 5.253, 5.333], [2.272, 6.529, 7.066], [9.898, 8.478, 10.531], [5.618, 1.268, 0.3], [8.612, 10.271, 1.985], [1.65, 10.78, 6.109], [4.517, 2.314, 2.839], [0.104, 9.394, 7.951], [9.749, 0.636, 10.966], [7.563, 10.86, 6.032], [3.013, 9.275, 8.323], [6.55, 8.087, 4.693], [8.971, 4.726, 9.61], [3.651, 0.735, 4.853], [3.434, 10.195, 2.528], [6.222, 0.2, 3.411], [0.744, 0.997, 8.894], [8.292, 4.254, 5.615], [6.937, 7.336, 10.163], [9.285, 1.684, 5.386], [0.69, 2.559, 5.406], [5.615, 4.519, 11.022], [6.038, 8.977, 7.973], [7.655, 6.434, 1.572], [9.643, 1.621, 2.698], [7.919, 3.933, 2.864], [8.711, 8.924, 8.033], [1.136, 8.344, 4.365], [10.594, 5.94, 11.195], [6.324, 3.355, 8.2], [0.01, 3.062, 0.023], [5.765, 2.394, 5.471], [3.896, 9.034, 5.557], [5.424, 5.147, 2.598], [1.122, 6.956, 1.641], [4.05, 7.492, 2.546], [9.762, 9.845, 4.348], [4.799, 5.961, 8.226], [10.597, 6.713, 8.361], [3.005, 10.485, 11.094], [3.063, 4.235, 5.362], [5.232, 0.422, 8.482], [7.327, 10.246, 10.353], [3.252, 3.158, 8.122], [3.934, 7.578, 10.907], [1.742, 1.243, 2.516], [8.768, 1.349, 8.142], [0.383, 10.238, 2.081], [7.463, 6.647, 7.426], [8.0, 2.801, 0.207], [1.458, 5.178, 9.917], [3.096, 2.34, 10.971], [5.358, 5.69, 5.297], [1.209, 8.25, 10.604], [5.987, 8.89, 1.231], [11.066, 3.902, 8.284], [9.114, 6.906, 4.846], [10.04, 7.974, 1.907], [10.642, 4.764, 2.491], [2.361, 4.393, 2.693]], "Y": [[3.706, 5.709, 3.738], [8.322, 8.778, 5.686], [1.619, 2.888, 9.552], [6.766, 5.196, 9.298], [1.348, 4.476, 6.644], [1.435, 10.208, 9.566], [8.365, 0.3, 3.985], [9.576, 2.481, 9.814], [6.104, 3.319, 1.591], [1.631, 8.522, 6.476], [4.91, 2.329, 9.677], [5.478, 6.619, 0.936], [1.818, 10.536, 3.867], [7.196, 5.74, 3.965], [1.107, 4.805, 1.022], [2.435, 2.637, 4.012], [2.827, 6.747, 9.209], [9.917, 3.386, 4.143], [8.978, 4.723, 1.006], [7.611, 2.423, 6.563], [2.591, 8.552, 1.205], [7.783, 0.547, 0.589], [5.263, 9.276, 3.306], [9.409, 5.695, 6.71], [11.125, 1.126, 1.304], [7.392, 10.906, 8.23], [5.159, 7.469, 6.533], [8.102, 8.456, 0.615], [3.606, 0.876, 1.274], [4.734, 4.105, 6.744], [3.85, 10.862, 6.776], [11.065, 6.729, 3.612]]}}, "run_times": ["melt and quench on the learned potential PET-MAD-S 1.6 (with VASP's single points, to correct its pressure), 6 runs (100 atoms): 5,866 to 11,012 s each on 4 vCPUs (AMD EPYC, Intel Xeon).", "r²SCAN+rVV10 relaxation in VASP, 6 runs (100 atoms): 335 to 935 s each on 16 vCPUs (AMD EPYC).", "r²SCAN response to a field in VASP, 4 runs (100 atoms): 2,368 to 3,980 s each on 16 vCPUs (AMD EPYC).", "r²SCAN+rVV10 force constants in VASP, 4 runs (100 atoms): 548 to 863 s each on 16 vCPUs (AMD EPYC).", "r²SCAN+rVV10 elastic constants in VASP, 6 runs (100 atoms): 775 to 1,600 s each on 16 vCPUs (AMD EPYC, Intel Xeon).", "HSE06 levels in VASP, 4 runs (100 atoms): 272 to 482 s each on 16 vCPUs (AMD EPYC, Intel Xeon).", "r²SCAN optical spectrum in VASP, 4 runs (100 atoms): 617 to 1,593 s each on 16 vCPUs (AMD EPYC, Intel Xeon)."]}